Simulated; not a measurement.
{"formula": "CaPd2Sb", "space_group": "R-3m", "property": "relaxed structure and formation energy", "method": {"name": "r²SCAN", "program": "dft", "known_error": "On compounds other than oxides and halides in our tests, it missed measured formation enthalpies by 0.06 eV per atom and volumes by 1.6% on average. Its competing phases and elements may have used any of our builds. Put on one zero, their energies agreed within 0.13 meV per atom in nine of ten, but about one magnetic run in fifty ended in another state."}, "notes": ["A learned potential took the relaxation's first steps, and DFT finished it. No distortion of lower symmetry was looked for, except any that an order of spins or orbitals brings, so the crystal may be unstable against one.", "The values with spin–orbit coupling rest on a further run, with no atom moved. All the others leave it out.", "The hull is built from a list of measured and predicted phases of these elements, in the same method. Most of those were relaxed by a learned potential and then loosely by DFT, which in a few left the potential's cell as it was.", "In our tests the cohesive energies of 22 transition metals missed by 0.4 eV per atom on average, and a compound carries its elements' errors in proportion.", "The states at the Fermi level are averaged over about 0.1 eV.", "The formation energy is relative to fcc Ca, fcc Pd (ferromagnetic in r²SCAN, unlike the real metal; the moments lower that metal by about 10 meV per Pd atom) and rhombohedral Sb."], "structure": {"cell": {"a": 4.587, "c": 14.263}, "sites": [["Ca", "3a", 0, 0, 0], ["Pd", "6c", 0, 0, 0.2039], ["Sb", "3b", 0, 0, 0.5]], "relaxed_in": "r²SCAN", "before_relaxation": {"source": "a calculated one from the Alexandria database", "space_group": "R-3m", "cell": {"a": 4.62, "c": 14.151}, "sites": [["Ca", "3a", 0, 0, 0], ["Pd", "6c", 0, 0, 0.2075], ["Sb", "3b", 0, 0, 0.5]]}}, "values": {"formation_energy_eV_per_atom": -0.773, "energy_above_hull_meV_per_atom": 63, "cohesive_energy_eV_per_atom": 3.98, "band_gap_eV": 0.0, "states_at_fermi_level_per_eV_per_atom": 0.44, "unenhanced_sommerfeld_coefficient_mJ_per_K2_per_mol_of_atoms": 1.04, "density_g_per_cm3": 7.18, "volume_Å3_per_atom": 21.66, "magnetic_order": "none", "formation_energy_with_spin_orbit_eV_per_atom": -0.766, "band_gap_with_spin_orbit_eV": 0.0, "states_at_fermi_level_with_spin_orbit_per_eV_per_atom": 0.45, "dimensions_of_bonding": 3, "is_polar": false, "nearest_neighbours_Å": {"Pd–Sb": 2.7, "Ca–Pd": 2.91}, "neighbours": {"Ca": "8 Pd (2 at 2.91 and 6 at 3.23 Å) and 6 Sb at 3.56 Å", "Pd": "3 Sb at 2.70 Å, 3 Pd at 2.85 Å and 4 Ca (1 at 2.91 and 3 at 3.23 Å)", "Sb": "6 Pd at 2.70 Å and 6 Ca at 3.56 Å [distorted icosahedron]"}, "lowest_mixture_of_other_formulas": [{"formula": "CaPdSb", "space_group": "Pnma", "share_of_atoms": 0.469, "formation_energy_eV_per_atom": -1.014, "structure_is_from": "the Materials Project"}, {"formula": "Ca2Pd9Sb3", "space_group": "Cmcm", "share_of_atoms": 0.438, "formation_energy_eV_per_atom": -0.666, "structure_is_by_analogy": true}, {"formula": "CaPd2", "space_group": "Fd-3m", "share_of_atoms": 0.094, "formation_energy_eV_per_atom": -0.716, "structure_is_from": "the Materials Project"}], "energy_above_that_mixture_meV_per_atom": 61}, "notes_on_the_results": {"notes": ["The crystal lies 63 meV per atom above another structure of this formula, one from Alexandria in space group Pnma. That structure has a formation energy of −0.836 eV per atom and 21.0 Å³ per atom, and is listed with 16 atoms in its primitive cell. On its own mesh of k-points, that structure's gap is zero in r²SCAN.", "No lower state came from starting with parallel spins."]}, "run_times": {"relaxation_and_ground_state": ["The learned potential PET-MAD, first guess at the structure, which DFT may not use (4 atoms): 14 s on 4 vCPUs (AMD EPYC).", "r²SCAN single point, 4 runs (4 atoms): from 7 s (432 k-points, light settings) to 13 s (100 k-points, spin-polarised) on 4 vCPUs (Intel Xeon), summing to 37 s.", "r²SCAN relaxation (4 atoms, 448 k-points, 6 steps): 12 s on 4 vCPUs (Intel Xeon).", "r²SCAN relaxation (4 atoms, 2,700 k-points, 5 steps): 20 s on 16 vCPUs (Intel Xeon).", "r²SCAN single point with band energies (4 atoms, 675 k-points, bands at 288 k-points): 31 s on 4 vCPUs (Intel Xeon).", "r²SCAN single point with density of states (4 atoms, 1,600 k-points): 24 s on 4 vCPUs (Intel Xeon).", "r²SCAN+SOC single point with density of states (4 atoms, 1,600 k-points): 20 s on 16 vCPUs (Intel Xeon).", "Together these used 19 vCPU-minutes."]}}